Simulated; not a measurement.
{"formula": "Y6SeO12", "space_group": "R-3", "property": "relaxed structure and formation energy", "method": {"name": "r²SCAN", "program": "dft", "known_error": "On oxides and halides in our tests, it missed measured formation enthalpies by 0.07 eV per atom and volumes by 1% on average. Its competing phases and elements may have used any of our builds. Put on one zero, their energies agreed within 0.13 meV per atom in nine of ten, but about one magnetic run in fifty ended in another state."}, "notes": ["A learned potential took the relaxation's first steps, and DFT finished it. No distortion of lower symmetry was looked for, except any that an order of spins or orbitals brings, so the crystal may be unstable against one.", "The hull is built from a list of measured and predicted phases of these elements, in the same method. Most of those were relaxed by a learned potential and then loosely by DFT, which in a few left the potential's cell as it was.", "In our tests the cohesive energies of 22 transition metals missed by 0.4 eV per atom on average, and a compound carries its elements' errors in proportion.", "A label such as O1 counts that element's sites, in the structure's order.", "The formation energy is relative to hcp Y (ferromagnetic in r²SCAN, unlike the real metal; the moments lower that metal by about 40 meV per Y atom), trigonal Se and O₂ molecules.", "Our list of phases has no other structure of this formula, so none was compared.", "The gap in r²SCAN is typically 20 to 30% too narrow, by our tests."], "structure": {"cell": {"a": 9.664, "c": 9.29}, "sites": [["Y", "18f", 0.045, 0.2554, 0.6456], ["Se", "3a", 0, 0, 0], ["O", "18f", 0.0337, 0.2266, 0.4033], ["O", "18f", 0.0436, 0.1772, 0.8925]], "relaxed_in": "r²SCAN", "before_relaxation": {"source": "a guess, made by putting other elements into another crystal's structure, and relaxing or resizing it with learned potentials", "space_group": "R-3", "cell": {"a": 9.68, "c": 9.272}, "sites": [["Y", "18f", 0.0446, 0.2545, 0.6465], ["Se", "3a", 0, 0, 0], ["O", "18f", 0.0332, 0.2265, 0.4028], ["O", "18f", 0.0421, 0.1762, 0.8924]]}}, "values": {"formation_energy_eV_per_atom": -3.243, "energy_above_hull_meV_per_atom": 8, "cohesive_energy_eV_per_atom": 6.47, "band_gap_eV": 2.76, "gap_is_direct": false, "least_direct_gap_eV": 2.9, "density_g_per_cm3": 5.33, "volume_Å3_per_atom": 13.18, "magnetic_order": "none", "dimensions_of_bonding": 3, "is_polar": false, "nearest_neighbours_Å": {"Se–O": 1.84, "Y–O": 2.17}, "neighbours": {"Y": "7 O at 2.17 to 2.61 Å", "Se": "6 O at 1.84 Å [SeO₆ octahedron, angles 87 to 93°]", "O1": "4 Y at 2.17 to 2.27 Å", "O2": "1 Se at 1.84 Å and 3 Y (1 at 2.41, 1 at 2.47 and 1 at 2.61 Å)"}, "shortest_distances_of_other_pairs_Å": {"Y–Y": 3.54}, "lowest_mixture_of_other_formulas": [{"formula": "Y2O3", "space_group": "Ia-3", "share_of_atoms": 0.526, "formation_energy_eV_per_atom": -3.871, "structure_is_from": "the Materials Project"}, {"formula": "Y2O2(SeO4)", "space_group": "I4_1/acd", "share_of_atoms": 0.474, "formation_energy_eV_per_atom": -2.561, "structure_is_by_analogy": true}], "energy_above_that_mixture_meV_per_atom": 8}, "notes_on_the_results": {"notes": ["Through its 7 O, Y shares edges with 8 Y and 1 Se, and corners with 2 Y and 1 Se. Through its 6 O, Se shares edges with 6 Y, and corners with 6 Y.", "The relaxed crystal is itself among the listed phases, one built by analogy with a form of Y₆TeO₁₂.", "No moments survive from a start with parallel spins.", "The band gap is indirect, from a point near k = (0.43, −0.41, 0.25) to Γ. The least direct gap lies at Γ. Here k is in the reciprocal axes of the conventional cell."]}, "run_times": {"relaxation_and_ground_state": ["The learned potential PET-MAD, first guess at the structure, which DFT may not use (19 atoms): 18 s on 4 vCPUs (AMD EPYC).", "r²SCAN single point, 2 runs (19 atoms): 13 s (54 k-points, spin-polarised) and 15 s (160 k-points) on 4 vCPUs (AMD EPYC).", "r²SCAN relaxation (19 atoms, 54 k-points, 6 steps): 6 s on 16 vCPUs (AMD EPYC).", "r²SCAN single point with band energies (19 atoms, 54 k-points, bands at 63 k-points): 8 s on 16 vCPUs (AMD EPYC).", "r²SCAN single point with band energies (19 atoms, 54 k-points, bands at 18 k-points): 13 s on 4 vCPUs (AMD EPYC).", "Together these used 7.7 vCPU-minutes."]}}